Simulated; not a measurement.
{"material": "amorphous SiO₂/largely crystalline HfO₂ with an oxide layer of 75% Ti and 25% Bi", "family": "dipole layers between amorphous silica and largely crystalline hafnia", "design": {"dopant": "Ti", "codopant": "Bi", "share": 25}, "added_cations_1e14_per_cm2": {"Bi": 1.81, "Ti": 5.44}, "method": "Learned potentials made this structure. NEP89 quenched the two films, and PET-MAD relaxed them, and then, with every mass set to 25 u, melted the middle of the stack at 5000 K, held it at 3200 K for 4.5 ps, cooled it to 1400 K in 9 ps and then to 100 K, and relaxed it. r²SCAN at 500 eV (PAW, Γ point, dipole correction) then relaxed it for up to 12 steps, towards 0.12 eV/Å. Atoms tagged 0 stayed where the potentials put them, and those tagged 2 moved as one body. The undoped stacks' and crystalline oxides' values were calculated beforehand in the DFT code, with the same PAW files. A threshold shift is the vacuum step of a blank, which is the same stack with a layer of HfO₂, less this stack's.", "check_against_measurements": "This method missed its check: for six elements, differences between mean shifts were 0.32 V off, where 0.25 was allowed and predicting no change gives 0.44. That supports a large change's direction, and not its size. The other quantities are unchecked. No measured shift was compared for Bi. Measured with Ti alone, in other stacks: about +0.25 V for 1 nm of its oxide (Maeng et al., Applied Physics Letters 96, 082905, 2010).", "limits": "There is no silicon channel, gate metal or fixed charge, and the layer was put at the interface by hand. The potentials have no explicit long-range electrostatics. PET-MAD's energies favour large dipoles more than r²SCAN's do, so it probably exaggerates differences between layers. The slab's free faces can set its gap. The melt's height is fixed by an assumed volume for each oxide, which the added thickness mostly repeats.", "note": "This is one small glass. Its step scatters from glass to glass by 0.6 to 1.2 V, depending on the layer, so only the mean of many is a prediction. A state's shares are as the DFT code divides it among the atoms, and another division would give other shares.", "zero_of_the_shifts": "The blank only adds HfO₂ to HfO₂, which should shift nothing, yet its vacuum step lies 0.26 ± 0.05 V from that of the stack with no layer, for an unknown cause. So the zero of these shifts is unsure by about that much, and those from the blank were mostly more negative than the measured ones.", "threshold_shift_of_all_cells_V": {"mean": -0.28, "standard_error": 0.057, "cells": 126, "mean_from_the_stack_with_no_layer": -0.018}, "r2SCAN": {"vacuum_step_hafnia_less_silica_eV": -0.688, "slab_gap_eV": 2.103, "highest_filled_state_shares": {"O": 0.95, "Si": 0.0, "Hf": 0.04, "Ti": 0.0, "Bi": 0.0}, "lowest_empty_state_shares": {"O": 0.34, "Si": 0.02, "Hf": 0.0, "Ti": 0.04, "Bi": 0.6}, "threshold_shift_V": -1.014, "largest_force_left_eV_per_angstrom": 0.077, "dopants": {"Bi": {"effective_coordination_number": 3.13, "oxygen_bond_angstrom": 2.158, "share_of_its_oxygens_on_Si": 0.43, "share_of_its_oxygens_on_Hf": 0.43}, "Ti": {"effective_coordination_number": 4.3, "oxygen_bond_angstrom": 1.851, "share_of_its_oxygens_on_Si": 0.18, "share_of_its_oxygens_on_Hf": 0.59}}, "Si_O_Si_bridges": 44, "oxygens_on_one_Si": 8, "O_O_bonds": 0}, "structure_from_the_learned_potentials": {"cell_angstrom": [10.5, 10.5, 29.0], "elements": "O O O O O Si Si Si Si O Si Si O O O O O O O O Si Si O O Si Si O O O O Si O O Si Si O O Si O O Si Si Si Si O Si O O O O O O Si Si O O O Si O O O O O Si O O O O O Si O O Hf O Hf Hf Hf Hf O O O O O O O O O O O Hf O O O O O O O O O O O O O O Hf Hf Hf O O O O O Hf Hf Hf O O O O O Hf Hf Hf Hf Hf Hf O Hf O Hf Hf O O O O O Hf Hf O O Hf O O O Ti Ti O O O O Bi O O O O O O Ti O Ti Bi Ti Ti O O O O", "tags": "01101001111001001110010101100011110000111111101110000111000000000011100122111121112121122122212112121221121221212121121212212222112211112122211211111111111111111111111", "positions_angstrom": [[1.5, 6.109, 8.538], [10.236, 2.325, 11.545], [0.64, 10.276, 11.488], [9.453, 1.032, 5.212], [2.397, 8.135, 11.834], [4.208, 8.184, 6.217], [9.647, 2.476, 6.006], [6.861, 3.856, 13.128], [0.97, 8.662, 11.254], [3.914, 9.492, 10.558], [7.157, 4.314, 9.453], [3.072, 6.487, 8.405], [7.533, 4.379, 7.908], [9.442, 1.072, 17.849], [8.498, 3.562, 5.593], [2.8, 2.696, 7.531], [2.115, 1.431, 9.782], [10.187, 5.128, 11.86], [7.942, 6.853, 11.812], [9.347, 2.106, 7.57], [7.524, 4.675, 6.322], [9.484, 6.555, 11.425], [7.769, 8.031, 7.65], [2.943, 7.006, 14.448], [6.704, 9.218, 7.68], [0.266, 7.096, 8.85], [6.14, 5.165, 12.509], [3.265, 4.152, 5.446], [8.193, 6.123, 5.937], [9.105, 8.671, 5.41], [9.356, 3.736, 11.703], [4.22, 1.817, 14.262], [9.238, 0.581, 9.732], [5.633, 2.277, 10.946], [9.963, 10.041, 5.723], [0.976, 9.902, 5.204], [5.645, 8.907, 6.495], [2.952, 1.328, 8.395], [5.881, 0.686, 10.78], [7.973, 6.184, 15.186], [6.428, 6.359, 11.468], [3.812, 7.922, 11.026], [9.76, 0.718, 11.252], [2.022, 3.91, 16.97], [9.608, 6.514, 9.806], [2.338, 2.895, 5.974], [8.692, 0.269, 12.331], [3.594, 6.79, 9.904], [6.492, 5.711, 9.971], [3.351, 7.867, 7.57], [0.69, 3.065, 5.842], [9.98, 10.101, 7.345], [4.397, 5.188, 6.085], [5.079, 10.261, 9.753], [5.969, 9.101, 9.112], [5.242, 7.47, 11.69], [5.934, 4.643, 5.882], [2.359, 10.478, 5.819], [3.961, 5.355, 7.653], [3.424, 9.337, 5.397], [2.252, 0.192, 7.451], [2.692, 1.472, 5.224], [4.458, 0.77, 8.659], [8.807, 7.499, 6.543], [10.143, 7.243, 7.407], [4.354, 6.725, 5.47], [10.338, 7.796, 12.013], [8.438, 3.903, 10.381], [6.116, 3.096, 9.646], [9.003, 0.622, 8.127], [7.481, 0.161, 7.697], [0.863, 8.398, 9.647], [3.959, 4.989, 23.368], [5.109, 3.238, 23.792], [5.63, 10.176, 18.309], [7.142, 4.753, 16.261], [0.29, 6.747, 18.43], [8.663, 7.602, 16.306], [10.359, 3.248, 23.796], [8.989, 5.876, 17.7], [1.546, 6.619, 20.097], [1.494, 5.05, 18.035], [2.667, 3.246, 23.743], [8.435, 3.257, 16.286], [5.43, 4.99, 21.979], [6.586, 1.544, 18.446], [4.403, 4.941, 18.439], [5.429, 8.491, 21.976], [10.356, 10.247, 23.791], [5.438, 6.715, 18.478], [7.914, 10.245, 23.742], [7.956, 8.495, 21.785], [5.43, 1.493, 21.974], [4.037, 0.008, 19.52], [2.664, 10.243, 23.739], [5.567, 6.226, 16.343], [1.617, 3.266, 20.192], [2.708, 1.498, 21.784], [9.268, 10.279, 20.0], [2.707, 8.497, 21.779], [6.996, 0.922, 14.806], [5.106, 10.242, 23.789], [5.104, 6.74, 23.791], [4.093, 2.702, 11.177], [8.152, 8.472, 19.678], [1.295, 10.248, 22.266], [8.232, 1.632, 19.634], [7.958, 4.994, 21.787], [10.355, 6.744, 23.792], [1.533, 8.471, 18.264], [7.913, 6.748, 23.742], [1.543, 10.275, 20.191], [6.548, 3.242, 22.267], [0.244, 10.115, 18.617], [1.298, 3.248, 22.268], [1.715, 0.742, 17.889], [6.797, 6.817, 20.061], [7.959, 1.497, 21.786], [4.013, 6.805, 19.957], [7.916, 3.245, 23.743], [2.854, 4.929, 19.72], [3.957, 8.491, 23.365], [9.207, 8.494, 23.37], [8.308, 5.016, 19.647], [6.544, 6.741, 22.267], [9.21, 4.994, 23.371], [2.663, 6.746, 23.735], [3.962, 1.491, 23.367], [6.724, 9.991, 20.06], [2.705, 1.64, 19.569], [6.546, 10.243, 22.266], [0.179, 8.497, 21.98], [9.875, 1.105, 14.899], [6.858, 3.327, 20.176], [6.315, 3.736, 14.61], [9.282, 3.312, 19.454], [9.211, 1.497, 23.371], [3.023, 8.574, 19.648], [0.18, 1.5, 21.98], [2.708, 4.992, 21.782], [1.293, 6.746, 22.264], [9.429, 6.754, 19.997], [2.922, 4.438, 15.736], [0.179, 4.996, 21.978], [3.874, 5.979, 15.623], [1.91, 7.843, 15.743], [0.209, 7.231, 16.16], [8.482, 3.757, 13.059], [2.043, 9.565, 15.393], [4.24, 2.969, 19.931], [2.666, 1.011, 15.927], [7.037, 8.387, 17.844], [9.556, 8.514, 18.093], [6.467, 2.571, 12.262], [0.775, 3.146, 16.296], [4.492, 8.499, 18.193], [3.028, 6.902, 16.888], [5.56, 1.924, 15.392], [6.792, 4.904, 18.288], [8.489, 0.164, 14.203], [2.462, 1.674, 11.784], [5.56, 3.342, 18.694], [9.758, 2.166, 16.393], [2.909, 2.863, 17.808], [4.734, 0.605, 16.631], [5.595, 3.224, 16.8], [8.592, 9.067, 14.973]]}, "structure_after_r2SCAN": {"cell_angstrom": [10.5, 10.5, 29.0], "elements": "O O O O O Si Si Si Si O Si Si O O O O O O O O Si Si O O Si Si O O O O Si O O Si Si O O Si O O Si Si Si Si O Si O O O O O O Si Si O O O Si O O O O O Si O O O O O Si O O Hf O Hf Hf Hf Hf O O O O O O O O O O O Hf O O O O O O O O O O O O O O Hf Hf Hf O O O O O Hf Hf Hf O O O O O Hf Hf Hf Hf Hf Hf O Hf O Hf Hf O O O O O Hf Hf O O Hf O O O Ti Ti O O O O Bi O O O O O O Ti O Ti Bi Ti Ti O O O O", "tags": "01101001111001001110010101100011110000111111101110000111000000000011100122111121112121122122212112121221121221212121121212212222112211112122211211111111111111111111111", "positions_angstrom": [[1.5, 6.109, 8.538], [9.961, 2.212, 11.686], [0.534, 10.223, 11.561], [9.453, 1.032, 5.212], [2.356, 8.1, 11.859], [4.208, 8.184, 6.217], [9.647, 2.476, 6.006], [6.684, 3.76, 13.122], [0.908, 8.626, 11.299], [3.849, 9.39, 10.469], [7.093, 4.262, 9.443], [3.072, 6.487, 8.405], [7.533, 4.379, 7.908], [8.572, 0.565, 17.795], [8.498, 3.562, 5.593], [2.8, 2.696, 7.531], [2.2, 1.434, 9.825], [10.09, 5.02, 11.9], [7.881, 6.736, 11.796], [9.347, 2.106, 7.57], [7.524, 4.675, 6.322], [9.438, 6.456, 11.428], [7.769, 8.031, 7.65], [2.16, 6.622, 14.442], [6.704, 9.218, 7.68], [0.248, 7.071, 8.866], [5.992, 5.077, 12.49], [3.265, 4.152, 5.446], [8.193, 6.123, 5.937], [9.105, 8.671, 5.41], [9.176, 3.666, 11.797], [3.638, 1.532, 13.898], [9.211, 0.546, 9.732], [5.578, 2.243, 10.891], [9.963, 10.041, 5.723], [0.976, 9.902, 5.204], [5.645, 8.907, 6.495], [2.952, 1.328, 8.395], [5.734, 0.634, 10.824], [7.25, 5.821, 15.088], [6.348, 6.274, 11.474], [3.76, 7.873, 11.031], [9.624, 0.612, 11.304], [1.311, 3.474, 16.84], [9.605, 6.435, 9.808], [2.338, 2.895, 5.974], [8.496, 0.009, 12.264], [3.566, 6.729, 9.917], [6.395, 5.644, 9.964], [3.351, 7.867, 7.57], [0.69, 3.065, 5.842], [9.98, 10.101, 7.345], [4.397, 5.188, 6.085], [5.012, 10.213, 9.741], [5.97, 9.099, 9.106], [5.19, 7.422, 11.704], [5.934, 4.643, 5.882], [2.359, 10.478, 5.819], [3.961, 5.355, 7.653], [3.424, 9.337, 5.397], [2.252, 0.192, 7.451], [2.692, 1.472, 5.224], [4.458, 0.77, 8.659], [8.807, 7.499, 6.543], [10.143, 7.243, 7.407], [4.354, 6.725, 5.47], [10.294, 7.696, 12.027], [8.338, 3.884, 10.422], [6.079, 3.006, 9.554], [9.003, 0.622, 8.127], [7.481, 0.161, 7.697], [0.811, 8.372, 9.684], [3.159, 4.547, 23.244], [4.309, 2.796, 23.668], [4.85, 9.764, 18.13], [6.499, 4.372, 16.208], [-0.519, 6.266, 18.31], [7.889, 7.266, 16.176], [9.559, 2.806, 23.672], [8.166, 5.387, 17.57], [0.75, 6.198, 19.961], [0.764, 4.597, 17.909], [1.867, 2.804, 23.619], [7.697, 2.777, 16.298], [4.629, 4.548, 21.854], [5.752, 1.129, 18.299], [3.592, 4.492, 18.269], [4.628, 8.049, 21.852], [9.555, 9.805, 23.667], [4.636, 6.268, 18.336], [7.113, 9.803, 23.618], [7.155, 8.053, 21.66], [4.63, 1.051, 21.85], [3.237, -0.375, 19.294], [1.864, 9.801, 23.615], [4.848, 5.79, 16.231], [0.824, 2.838, 20.044], [1.908, 1.056, 21.66], [8.495, 9.799, 19.927], [1.906, 8.055, 21.655], [6.363, 0.586, 14.567], [4.306, 9.8, 23.665], [4.304, 6.298, 23.667], [4.109, 2.813, 11.23], [7.354, 8.021, 19.565], [0.494, 9.806, 22.142], [7.392, 1.152, 19.525], [7.157, 4.552, 21.663], [9.555, 6.302, 23.668], [0.776, 8.016, 18.096], [7.112, 6.306, 23.618], [0.777, 9.826, 20.043], [5.748, 2.8, 22.143], [-0.56, 9.656, 18.516], [0.497, 2.806, 22.144], [0.824, 0.376, 17.708], [5.99, 6.389, 19.926], [7.159, 1.055, 21.662], [3.22, 6.356, 19.825], [7.116, 2.803, 23.619], [2.085, 4.509, 19.612], [3.157, 8.049, 23.241], [8.407, 8.053, 23.246], [7.498, 4.539, 19.549], [5.743, 6.3, 22.143], [8.41, 4.552, 23.247], [1.863, 6.305, 23.611], [3.162, 1.049, 23.243], [5.941, 9.588, 19.894], [1.901, 1.219, 19.448], [5.745, 9.801, 22.142], [-0.622, 8.055, 21.856], [9.205, 0.668, 14.946], [6.033, 2.864, 20.048], [5.874, 3.4, 14.45], [8.464, 2.834, 19.349], [8.411, 1.055, 23.247], [2.237, 8.133, 19.519], [-0.62, 1.058, 21.856], [1.908, 4.55, 21.658], [0.492, 6.304, 22.139], [8.626, 6.284, 19.87], [2.194, 3.99, 15.587], [-0.622, 4.554, 21.854], [3.134, 5.558, 15.539], [1.164, 7.427, 15.796], [-0.558, 6.802, 16.099], [8.313, 3.796, 13.172], [1.346, 9.138, 15.456], [3.427, 2.567, 19.8], [1.93, 0.612, 15.836], [6.282, 7.978, 17.677], [8.782, 8.046, 18.007], [6.547, 2.514, 12.12], [0.039, 2.739, 16.198], [3.729, 8.078, 18.102], [2.335, 6.415, 16.866], [4.937, 1.576, 15.15], [5.97, 4.445, 18.206], [7.913, -0.189, 14.044], [2.433, 1.906, 11.897], [4.747, 2.905, 18.527], [9.043, 1.725, 16.43], [2.211, 2.37, 17.623], [4.045, 0.208, 16.358], [4.876, 2.826, 16.572], [7.891, 8.699, 14.82]]}, "run_times": ["melt and quench of 2 cells with the learned potential PET-MAD, 64 runs (167 atoms): 2,158 to 6,281 s each on 4 vCPUs (AMD EPYC, Intel Xeon).", "r²SCAN relaxation, 128 runs (167 atoms): 103 to 1,185 s each on 16 vCPUs (AMD EPYC, Intel Xeon).", "HSE06 single point, 4 runs (167 atoms): 488 to 725 s each on 16 vCPUs (AMD EPYC, Intel Xeon)."]}